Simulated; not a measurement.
{"title": "First ligand exchange, on hydroxylated α-Al₂O₃(0001), with 15.3 bridging OH per nm²: InCp binds at O–H and loses Cp as CpH", "sort": "first ligand exchange", "process": "Steps of this sort occur in a precursor's half-cycle of atomic layer deposition. These molecules and this surface are one of many combinations that were calculated for comparison, and need not be a working process.", "equation": "O–H* + InCp → O–In* + CpH", "notation": "A star marks what is bound to the surface. Cp is cyclopentadienyl.", "surface": "hydroxylated α-Al₂O₃(0001), with 15.3 bridging OH per nm²", "molecules": ["InCp, (cyclopentadienyl)indium", "CpH, cyclopentadiene"], "series": [{"series": "on several surfaces: InCp binds at X–H and loses Cp as CpH", "what_changes": "the surface", "here": "hydroxylated α-Al₂O₃(0001), with 15.3 bridging OH per nm²"}], "method": {"slab": "The slab was cut from the bulk crystal, with 4 Al–O₃–Al layers, of which the lowest is held. Each outer Al was replaced by three H. Its back is bare and relaxed. The cell has r²SCAN+rVV10's own lattice constants. For this record DFT relaxed all but the 35 held atoms of the slab's 154 (Al₄₉H₂₁O₈₄), in a periodic cell of 12.58 by 12.58 Å at 120° (1.37 nm²) that is 25 Å high. Any DFT that went into making the slab beforehand, as for its lattice constants, was done in our DFT code, another plane-wave PAW code.", "dft": "Plane-wave PAW DFT in VASP 6.6.1, with a cutoff of 500 eV, the Γ point alone, Gaussian smearing of 0.01 eV and a dipole correction. Each gas is one molecule in a box, at the same cutoff. The PAW datasets are VASP's Al, C_GW_new, H_GW, In_d and O_GW_new, whose projectors are applied in real space on slabs. Structures were converged on r²SCAN+rVV10's own forces, to 0.03 eV/Å unless a doubt says otherwise, by our optimiser, in which a learned potential only chooses the next point. Each energy is then a single point from a fresh start, with its total moment held at a whole number. Where a closed shell on a slab had orbitals that polarise easily, or a narrow gap, a start with opposed moments was tried too, and a triplet if that won, if the gap was narrow or, in r²SCAN+rVV10, if one atom had filled and empty levels close together. A molecule with a small gap was tried at other total moments. Other methods began from r²SCAN+rVV10's moments, and on a slab kept an open shell's total. The lowest state is given, and that search can miss a lower one. The values in HSE06-D3(BJ), rev-vdW-DF2 and RPBE are such single points on r²SCAN+rVV10's structures, and not those methods' own minima or saddles. RPBE has no dispersion term, so can put a state that dispersion binds, as it does a large adsorbed molecule, far too high. Short launches in RPBE start each run, seed its spins, and print the charges of r²SCAN+rVV10's orbitals, which they then hold still. Their energies and forces, of which VASP can warn, aren't used.", "search": "Paths were searched with the potential PET-MAD (PET-MAD-S 1.6, learned from r²SCAN without spin), with D3(BJ) added. From 28 choices of reacting atoms it relaxed 257 poses with the bonds half made, tried to climb from 34 of them to saddles, and drove the bonds from 20 other starts, and found 44 paths, repeats included. The choices were of these sorts: at an OH bonded to two Al, with that group's own hydrogen; at an OH bonded to two Al, with the proton of a neighbour, an OH bonded to two Al; at an OH bonded to two Al, with that group's own hydrogen, from a start that also touches an OH bonded to two Al. A second learned potential made 157 further searches for saddles and relaxed 200 poses of the adsorbed gas. The path that is given began as the second potential's proposal. 10 of the lowest paths were then tried in DFT. The record gives one that runs downhill from the gas if there is one, and otherwise the lowest, preferring those without side reactions. Each saddle has a negative curvature in DFT, and was followed down on both sides. A lower path, or another reaction altogether, may exist. Any barrier between the gas and the path's start wasn't searched for in DFT.", "zero_point_terms": "They are harmonic, from the vibrations of 18 atoms at and around the reacting bonds, with all the others held. Each is for r²SCAN+rVV10's own states, and needn't suit a method whose value is between others. DFT's are from central differences of 0.03 Å, which soften the turning of an X–H, so that a free H₂'s or HF's reads up to about 200i cm⁻¹. "}, "known_errors": ["This sort of step missed our check against measurements. Against 4 measured apparent activation energies, of silanes with silica's OH and of water with Al–CH₃, with zero-point terms added, r²SCAN+rVV10 was off by 0.27 eV on average (31% of their mean size), and too low in 2. On the same structures the error was 0.26 eV (30%) in HSE06-D3(BJ), 0.28 eV (33%) in rev-vdW-DF2, 0.48 eV (56%) in RPBE. Of 5 differences over 0.3 eV between those cases, r²SCAN+rVV10 had the right sign in 3, and was off by 0.45 eV (55%) on average. One reference was measured in supercritical CO₂, and one is our slope through two measured rates. No barrier of a metal precursor, or on a nitride, was checked. As a rough test of energies, one molecule's ligand exchanges in r²SCAN+rVV10 released this share of a whole cycle's measured heat, which includes the film's condensation: 72% for Al₂O₃. These checks, and any counts of repeated searches, are from calculations in our DFT code, another code. On our DFT code's structures for 81 cases, VASP's barriers and energies differed from that code's by a mean 0.016 eV in r²SCAN+rVV10 (1.4% of their mean size), by 0.009 eV or less in HSE06-D3(BJ) and RPBE (under 1%), and by 0.031 eV in rev-vdW-DF2 (3%). In the 38 quickest of 64 cases that were repeated whole, r²SCAN+rVV10's values differed by a median 0.013 eV (1%). But three of those searches ended with another path or site, and had values up to fourfold, or 1.5 eV, apart.", "In 97 random steps of this kind, searched with one potential, a second search with twice the tries found a path more than 0.1 eV lower, or one with no barrier, in 16, where barriers averaged 0.9 eV. Three slower ones hadn't ended, and neither search can find a mechanism that wasn't among its routes.", "In our DFT code, a finer k-mesh moved barriers and reaction energies by under 0.01 eV on average (under 1%), and by 0.17 eV at most.", "Energies are electronic ones, extrapolated to no smearing, with no zero-point, thermal or entropy terms and no spin–orbit coupling. They hold for this slab and coverage, and the slab's size wasn't varied for this case."], "reacting_bonds": {"site_and_mechanism": "at an OH bonded to two Al, with the proton of a neighbour, an OH bonded to two Al", "bonds_to_form": ["H135–C156", "In155–O128"], "bonds_to_break": ["O114–H135"], "bonds_free_to_break_or_stay": ["In155–C156", "In155–C157", "In155–C158", "In155–C159", "In155–C160"]}, "outcome": "One saddle was found on the path.", "values": [{"quantity": "barrier", "definition": "The energy of the saddle less that of the path's start.", "eV": {"r²SCAN+rVV10": 1.23, "HSE06-D3(BJ)": 1.33, "rev-vdW-DF2": 1.18, "RPBE": 1.52}, "agreement": "The slab's 3 methods with dispersion span 0.15 eV, or 12% of r²SCAN+rVV10's value.", "zero_point_term_to_add_eV": {"r²SCAN+rVV10": -0.15}}, {"quantity": "saddle's energy from the gas", "definition": "The energy of the saddle less that of the reactants apart. It's negative where the saddle lies below the gas's level.", "eV": {"r²SCAN+rVV10": 0.67, "HSE06-D3(BJ)": 0.65, "rev-vdW-DF2": 0.7, "RPBE": 1.81}, "agreement": "The slab's 3 methods with dispersion agree on the sign, and span 0.05 eV, or 7% of r²SCAN+rVV10's value. RPBE, without dispersion, has the same sign as r²SCAN+rVV10.", "zero_point_term_to_add_eV": {"r²SCAN+rVV10": -0.14}}, {"quantity": "reverse barrier", "definition": "The energy of the saddle less that of the path's end.", "eV": {"r²SCAN+rVV10": 0.61, "HSE06-D3(BJ)": 0.69, "rev-vdW-DF2": 0.59, "RPBE": 0.89}, "agreement": "The slab's 3 methods with dispersion span 0.10 eV, or 16% of r²SCAN+rVV10's value.", "zero_point_term_to_add_eV": {"r²SCAN+rVV10": -0.12}}, {"quantity": "largest rise", "definition": "Each method's own largest rise from one state to a later one, between the reactants and the products, among the states that it calculated. In r²SCAN+rVV10 it's from the path's start to the saddle.", "eV": {"r²SCAN+rVV10": 1.23, "HSE06-D3(BJ)": 1.33, "rev-vdW-DF2": 1.18, "RPBE": 1.81}, "agreement": "The slab's 3 methods with dispersion span 0.15 eV, or 12% of r²SCAN+rVV10's value.", "zero_point_term_to_add_eV": {"r²SCAN+rVV10": -0.15}}, {"quantity": "adsorption energy", "definition": "The energy of the path's start less that of the reactants apart. It's negative where the gas binds, before it reacts. Only places near the reacting sites were searched.", "eV": {"r²SCAN+rVV10": -0.55, "HSE06-D3(BJ)": -0.68, "rev-vdW-DF2": -0.48, "RPBE": 0.28}, "agreement": "The slab's 3 methods with dispersion agree on the sign, and span 0.20 eV, or 36% of r²SCAN+rVV10's value. RPBE, without dispersion, has the opposite sign to r²SCAN+rVV10.", "zero_point_term_to_add_eV": {"r²SCAN+rVV10": 0.01}}, {"quantity": "reaction energy", "definition": "The energy of the products apart less that of the reactants apart. It's negative where the step releases energy. The surface after was relaxed from this path's end, and may not be in its lowest form.", "eV": {"r²SCAN+rVV10": 0.42, "HSE06-D3(BJ)": 0.36, "rev-vdW-DF2": 0.41, "RPBE": 0.65}, "agreement": "The slab's 3 methods with dispersion agree on the sign, and span 0.06 eV, or 14% of r²SCAN+rVV10's value. RPBE, without dispersion, has the same sign as r²SCAN+rVV10.", "zero_point_term_to_add_eV": {"r²SCAN+rVV10": -0.03}}, {"quantity": "reaction energy to the lowest product found", "definition": "The same equation's energy, to the lowest product of a separate search over sites and conformers, which a learned potential proposed and DFT relaxed. No path to that product was calculated. This case's series take this value. Its route or site, before it relaxed: at an OH bonded to two Al, with that group's own hydrogen, from a start that also touches an OH bonded to two Al. In it O114 is bonded to H135, Al110, Al100 and In155; O121 is bonded to Al107, Al100 and In155; In155 is bonded to O121, O128 and O114.", "eV": {"r²SCAN+rVV10": -0.01, "HSE06-D3(BJ)": -0.07, "rev-vdW-DF2": 0.01, "RPBE": 0.29}, "agreement": "The slab's 3 methods with dispersion lie on both sides of zero, and span 0.08 eV."}, {"quantity": "reaction energy before anything leaves", "definition": "The energy of the path's end less that of the reactants apart.", "eV": {"r²SCAN+rVV10": 0.06, "HSE06-D3(BJ)": -0.04, "rev-vdW-DF2": 0.11, "RPBE": 0.92}, "agreement": "The slab's 3 methods with dispersion disagree on the sign, and span 0.15 eV. RPBE, without dispersion, has the same sign as r²SCAN+rVV10.", "zero_point_term_to_add_eV": {"r²SCAN+rVV10": -0.02}}, {"quantity": "desorption energy of what leaves", "definition": "The energy of the products apart less that of the path's end. It includes the surface's relaxation afterwards, and no barrier to it was searched for.", "eV": {"r²SCAN+rVV10": 0.35, "HSE06-D3(BJ)": 0.4, "rev-vdW-DF2": 0.3, "RPBE": -0.27}, "agreement": "The slab's 3 methods with dispersion agree on the sign, and span 0.10 eV, or 29% of r²SCAN+rVV10's value. RPBE, without dispersion, has the opposite sign to r²SCAN+rVV10.", "zero_point_term_to_add_eV": {"r²SCAN+rVV10": -0.01}}], "rate_constants": {"about": "log₁₀ of rates in s⁻¹ over one saddle at one site, by harmonic transition-state theory. Each takes its method's energies, and r²SCAN+rVV10's quantum vibrations of the atoms that the zero-point terms cover, with those under 50 cm⁻¹ raised to that. The spread is that of the methods with dispersion. It isn't the whole error, since tunnelling, other paths, anharmonic motion and the other atoms' entropy are left out. None is given where a barrier is too low for the theory, or from a molecule that the method binds by under 3kT. They haven't been checked against measurements, and aren't rates of growth or etching.", "tables": [{"of": "From the gas over the saddle. It's for a free site and an ideal gas at 1 Torr, and holds while adsorbed molecules mostly desorb again. None is given where they would mostly fill the site.", "rates": [{"celsius": 100, "log10_per_second": {"r²SCAN+rVV10": -6.5, "HSE06-D3(BJ)": -6.2, "rev-vdW-DF2": -6.9, "RPBE": -21.8}, "spread_in_decades": 0.7}, {"celsius": 200, "log10_per_second": {"r²SCAN+rVV10": -4.8, "HSE06-D3(BJ)": -4.5, "rev-vdW-DF2": -5.1, "RPBE": -16.9}, "spread_in_decades": 0.6}, {"celsius": 300, "log10_per_second": {"r²SCAN+rVV10": -3.6, "HSE06-D3(BJ)": -3.4, "rev-vdW-DF2": -3.9, "RPBE": -13.6}, "spread_in_decades": 0.5}, {"celsius": 400, "log10_per_second": {"r²SCAN+rVV10": -2.8, "HSE06-D3(BJ)": -2.6, "rev-vdW-DF2": -3.0, "RPBE": -11.3}, "spread_in_decades": 0.4}]}, {"of": "From the path's start over the saddle. The molecule can desorb instead, so this doesn't rank gases by how readily they react.", "rates": [{"celsius": 100, "log10_per_second": {"r²SCAN+rVV10": -2.1, "HSE06-D3(BJ)": -3.5, "rev-vdW-DF2": -1.5, "RPBE": null}, "spread_in_decades": 2.0}, {"celsius": 200, "log10_per_second": {"r²SCAN+rVV10": 1.0, "HSE06-D3(BJ)": -0.1, "rev-vdW-DF2": 1.5, "RPBE": null}, "spread_in_decades": 1.6}, {"celsius": 300, "log10_per_second": {"r²SCAN+rVV10": 3.0, "HSE06-D3(BJ)": 2.1, "rev-vdW-DF2": 3.4, "RPBE": null}, "spread_in_decades": 1.3}, {"celsius": 400, "log10_per_second": {"r²SCAN+rVV10": 4.5, "HSE06-D3(BJ)": 3.7, "rev-vdW-DF2": 4.8, "RPBE": null}, "spread_in_decades": 1.1}]}, {"of": "Backwards from the path's end over the saddle. The molecule can desorb instead, so this doesn't rank gases by how readily they react.", "rates": [{"celsius": 100, "log10_per_second": {"r²SCAN+rVV10": 5.3, "HSE06-D3(BJ)": 4.2, "rev-vdW-DF2": 5.6, "RPBE": null}, "spread_in_decades": 1.4}, {"celsius": 200, "log10_per_second": {"r²SCAN+rVV10": 6.7, "HSE06-D3(BJ)": 5.8, "rev-vdW-DF2": 6.9, "RPBE": null}, "spread_in_decades": 1.1}, {"celsius": 300, "log10_per_second": {"r²SCAN+rVV10": 7.6, "HSE06-D3(BJ)": 6.9, "rev-vdW-DF2": 7.8, "RPBE": null}, "spread_in_decades": 0.9}, {"celsius": 400, "log10_per_second": {"r²SCAN+rVV10": 8.3, "HSE06-D3(BJ)": 7.7, "rev-vdW-DF2": 8.4, "RPBE": null}, "spread_in_decades": 0.7}]}]}, "notes": ["HSE06-D3(BJ)'s exact exchange is on VASP's coarser grid (PRECFOCK = Fast). "], "states": {"about": "All of these are r²SCAN+rVV10's, unless a key names another method. An atom's number is its place in the cell, and a bonded neighbour is any atom within about 1.3 times the sum of the covalent radii, which at a saddle can be a mere contact. Energies count from the surface before the step, with any arriving gas far away. An imaginary wavenumber is from DFT's curvature along a direction that the optimiser's model gave, so its size is roughly a lower limit. Stiff vibrations are the harmonic ones above 1300 cm⁻¹, of the atoms around the reacting bonds alone. A slab's gap and edges are those of the whole thin slab at its k-points, surface states and underside included, so they aren't the material's own. Where a molecule has no bound empty level, its LUMO is a state of its box. The dipole is the whole cell's, and is positive where its positive end is on top. Bader's charges are from VASP's smooth valence density, in basins that critic2 found, and in tests lay up to 0.23 e from those of our DFT code (about 6% of Si's, and 10% of H's). Bader's charges are left out where their basins were doubtful, and on a slab with covalent bonds between like atoms, where their signs can mislead. Hirshfeld's are on another scale, and are usually several times smaller. ", "in_order": [{"state": "the surface before the step", "is": "a minimum", "lengths_Å": {"O114–H135": 0.96}, "stiff_vibrations_per_cm": [3583, 3807], "bonded_neighbours_Å": {"O114": "H135 0.96, Al110 1.83, Al100 1.94", "O128": "H151 0.97, Al109 1.82, Al100 1.92", "H135": "O114 0.96"}, "bader_charges_e": {"O114": -1.45, "O128": -1.53, "H135": 0.61}, "hirshfeld_charges_e": {"O114": -0.26, "O128": -0.3, "H135": 0.15}, "gap_eV": {"r²SCAN+rVV10": 4.97, "HSE06-D3(BJ)": 5.65}, "band_edges_from_the_vacuum_eV": {"r²SCAN+rVV10": {"highest_filled": -5.57, "lowest_empty": -0.6}, "HSE06-D3(BJ)": {"highest_filled": -6.32, "lowest_empty": -0.67}}, "dipole_e_Å": 0.85}, {"state": "the arriving gas", "is": "a molecule of InC₅H₅", "lengths_Å": {"In155–C156": 2.61, "In155–C157": 2.61, "In155–C158": 2.61, "In155–C159": 2.61, "In155–C160": 2.61}, "bonded_neighbours_Å": {"In155": "C160 2.61, C156 2.61, C159 2.61, C157 2.61, C158 2.61", "C156": "H161 1.08, C157 1.42, C160 1.42, In155 2.61", "C157": "H162 1.08, C156 1.42, C158 1.42, In155 2.61", "C158": "H163 1.08, C157 1.42, C159 1.42, In155 2.61", "C159": "H164 1.08, C158 1.42, C160 1.42, In155 2.61", "C160": "H165 1.08, C156 1.42, C159 1.42, In155 2.61"}, "hirshfeld_charges_e": {"In155": 0.23, "C156": -0.09, "C157": -0.09, "C158": -0.09, "C159": -0.09, "C160": -0.09}, "homo_lumo_gap_eV": {"r²SCAN+rVV10": 4.86, "HSE06-D3(BJ)": 5.27}}, {"state": "the path's start", "is": "a minimum", "energy_eV": -0.55, "lengths_Å": {"H135–C156": 3.62, "In155–O128": 2.98, "O114–H135": 0.97, "In155–C156": 2.63, "In155–C157": 2.71, "In155–C158": 2.78, "In155–C159": 2.74, "In155–C160": 2.65}, "bonded_neighbours_Å": {"O114": "H135 0.97, Al110 1.82, Al100 1.94", "O128": "H151 0.97, Al109 1.81, Al100 1.91", "H135": "O114 0.97", "In155": "C156 2.63, C160 2.65, C157 2.71, C159 2.74", "C156": "H161 1.09, C157 1.42, C160 1.42, In155 2.63", "C157": "H162 1.08, C158 1.41, C156 1.42, In155 2.71", "C158": "H163 1.08, C159 1.41, C157 1.41", "C159": "H164 1.08, C158 1.41, C160 1.42, In155 2.74", "C160": "H165 1.08, C159 1.42, C156 1.42, In155 2.65"}, "hirshfeld_charges_e": {"O114": -0.27, "O128": -0.28, "H135": 0.12, "In155": 0.28, "C156": -0.1, "C157": -0.1, "C158": -0.1, "C159": -0.1, "C160": -0.1}, "gap_eV": {"r²SCAN+rVV10": 4.4, "HSE06-D3(BJ)": 4.76}, "dipole_e_Å": 0.22}, {"state": "the saddle", "is": "a saddle", "energy_eV": 0.67, "lengths_Å": {"H135–C156": 1.36, "In155–O128": 2.41, "O114–H135": 1.32, "In155–C156": 3.03, "In155–C157": 3.12, "In155–C158": 3.18, "In155–C159": 3.17, "In155–C160": 3.09}, "angles_deg": {"O114–H135–C156": 174, "In155–C156–H135": 53, "C156–In155–O128": 113, "C157–In155–O128": 138, "C158–In155–O128": 154, "C159–In155–O128": 132, "C160–In155–O128": 112}, "imaginary_wavenumber_per_cm": 1159, "bonded_neighbours_Å": {"O114": "Al110 1.81, Al100 1.92, In155 2.43", "O128": "H151 0.98, Al109 1.82, Al100 1.96, In155 2.41", "H135": "C156 1.36", "In155": "O128 2.41, O114 2.43", "C156": "H161 1.09, H135 1.36, C157 1.45, C160 1.46", "C157": "H162 1.08, C158 1.38, C156 1.45", "C158": "H163 1.08, C157 1.38, C159 1.43", "C159": "H164 1.08, C160 1.38, C158 1.43", "C160": "H165 1.09, C159 1.38, C156 1.46"}, "hirshfeld_charges_e": {"O114": -0.32, "O128": -0.27, "H135": 0.06, "In155": 0.34, "C156": -0.11, "C157": -0.07, "C158": -0.09, "C159": -0.08, "C160": -0.07}, "gap_eV": {"r²SCAN+rVV10": 4.06, "HSE06-D3(BJ)": 4.6}, "dipole_e_Å": 0.31}, {"state": "the path's end", "is": "a minimum", "energy_eV": 0.06, "lengths_Å": {"H135–C156": 1.1, "In155–O128": 2.39, "O114–H135": 2.72, "In155–C156": 3.6, "In155–C157": 3.69, "In155–C158": 3.9, "In155–C159": 3.95, "In155–C160": 3.79}, "bonded_neighbours_Å": {"O114": "Al110 1.79, Al100 1.86, In155 2.17", "O128": "H151 0.98, Al109 1.83, Al100 2.00, In155 2.39", "H135": "C156 1.10", "In155": "O114 2.17, O128 2.39", "C156": "H161 1.10, H135 1.10, C157 1.49, C160 1.50", "C157": "H162 1.08, C158 1.35, C156 1.49", "C158": "H163 1.08, C157 1.35, C159 1.46", "C159": "H164 1.08, C160 1.35, C158 1.46", "C160": "H165 1.08, C159 1.35, C156 1.50"}, "hirshfeld_charges_e": {"O114": -0.39, "O128": -0.27, "H135": 0.05, "In155": 0.29, "C156": -0.07, "C157": -0.05, "C158": -0.06, "C159": -0.06, "C160": -0.05}, "gap_eV": {"r²SCAN+rVV10": 3.48, "HSE06-D3(BJ)": 4.19}, "dipole_e_Å": 0.57, "other_bonds_since_the_reactants": "O114–In155 formed"}, {"state": "the surface after the step", "is": "a minimum", "lengths_Å": {"In155–O128": 2.39}, "stiff_vibrations_per_cm": [3444], "bonded_neighbours_Å": {"O114": "Al110 1.79, Al100 1.86, In155 2.14", "O128": "H151 0.98, Al109 1.83, Al100 2.01, In155 2.39", "In155": "O114 2.14, O128 2.39"}, "bader_charges_e": {"O114": -1.53, "O128": -1.51, "In155": 0.7}, "hirshfeld_charges_e": {"O114": -0.39, "O128": -0.27, "In155": 0.27}, "gap_eV": {"r²SCAN+rVV10": 3.82, "HSE06-D3(BJ)": 4.35}, "band_edges_from_the_vacuum_eV": {"r²SCAN+rVV10": {"highest_filled": -5.13, "lowest_empty": -1.31}, "HSE06-D3(BJ)": {"highest_filled": -5.44, "lowest_empty": -1.08}}, "dipole_e_Å": 0.55, "other_bonds_since_the_reactants": "O114–In155 formed"}, {"state": "the leaving gas", "is": "a molecule of C₅H₆", "lengths_Å": {"H135–C156": 1.1}, "bonded_neighbours_Å": {"H135": "C156 1.10", "C156": "H161 1.10, H135 1.10, C157 1.49, C160 1.50", "C157": "H162 1.08, C158 1.35, C156 1.49", "C158": "H163 1.08, C157 1.35, C159 1.46", "C159": "H164 1.08, C160 1.35, C158 1.46", "C160": "H165 1.08, C159 1.35, C156 1.50"}, "hirshfeld_charges_e": {"H135": 0.06, "C156": -0.07, "C157": -0.05, "C158": -0.06, "C159": -0.06, "C160": -0.05}, "homo_lumo_gap_eV": {"r²SCAN+rVV10": 4.14, "HSE06-D3(BJ)": 4.99}}]}, "structures": {"about": "Positions in Å of the reacting groups and the atoms that hold them, with the vacuum along +z. The slab is periodic in its plane, so two bonded atoms may be printed a cell apart. The minima and saddles are r²SCAN+rVV10's.", "the path's start": "Al100 1.79 5.20 11.40; Al109 3.57 3.13 11.71; Al110 2.73 7.79 11.72; O114 1.63 6.68 12.65; O128 3.18 4.66 12.61; H135 0.83 7.21 12.76; H151 3.94 5.28 12.62; In155 2.65 5.83 15.30; C156 0.13 5.14 15.63; C157 0.40 5.90 16.80; C158 1.27 5.16 17.62; C159 1.56 3.94 16.97; C160 0.86 3.92 15.74; H161 -0.55 5.42 14.84; H162 -0.02 6.87 17.03; H163 1.67 5.47 18.58; H164 2.20 3.15 17.35; H165 0.83 3.10 15.03", "the saddle": "Al100 1.80 5.21 11.44; Al109 3.58 3.08 11.69; Al110 2.65 7.78 11.77; O114 1.66 6.62 12.74; O128 3.28 4.64 12.59; H135 0.93 6.90 13.81; H151 4.10 5.15 12.46; In155 3.03 5.90 14.62; C156 0.26 7.07 14.97; C157 1.02 7.93 15.87; C158 1.37 7.22 16.99; C159 0.82 5.90 16.88; C160 0.13 5.81 15.69; H161 -0.63 7.45 14.48; H162 1.30 8.96 15.66; H163 1.99 7.57 17.81; H164 0.95 5.10 17.60; H165 -0.46 4.97 15.35", "the path's end": "Al100 1.79 5.22 11.42; Al109 3.57 3.10 11.70; Al110 2.62 7.77 11.75; O114 1.59 6.62 12.64; O128 3.27 4.64 12.63; H135 0.04 7.41 14.73; H151 4.11 5.15 12.52; In155 2.67 6.07 14.44; C156 -0.55 7.16 15.63; C157 0.23 7.36 16.90; C158 0.31 6.18 17.55; C159 -0.39 5.16 16.78; C160 -0.90 5.71 15.66; H161 -1.43 7.81 15.59; H162 0.67 8.30 17.20; H163 0.84 6.00 18.48; H164 -0.48 4.12 17.07; H165 -1.48 5.24 14.88"}, "run_times": ["search for the step's paths with the learned potential PET-MAD and D3(BJ) (165 atoms): 6,523 s on 16 vCPUs (AMD EPYC).", "first guesses at the step's saddles with the learned potential PET-MAD and D3(BJ) (165 atoms): 459 s on 16 vCPUs (AMD EPYC).", "searches for saddles and their ends with a learned potential, and not DFT, 3 runs (165 atoms): 25 to 138 s each on one shared H100.", "turning groups about their bonds, with no energies: 3 s on 4 vCPUs (Intel Xeon).", "relaxations with a learned potential, and not DFT, 2 runs (154 to 165 atoms): 25 to 29 s each on one shared H100.", "checks of the proposed structures with the learned potential PET-MAD and D3(BJ), 2 runs (165 atoms): 50 to 239 s each on 8 vCPUs (AMD EPYC).", "r²SCAN+rVV10 relaxation in VASP, with the learned potential PET-MAD choosing the steps, 10 runs (154 to 165 atoms): 315 to 1,771 s each on 32 vCPUs (AMD EPYC, Intel Xeon).", "r²SCAN+rVV10 single point in VASP, after a rough start in RPBE, 13 runs (154 to 165 atoms): 245 to 705 s each on 32 vCPUs (AMD EPYC, Intel Xeon).", "r²SCAN+rVV10 relaxation of a molecule in VASP, with the learned potential PET-MAD choosing the steps, 3 runs (11 atoms): 136 to 1,718 s each on 8 vCPUs (AMD EPYC, Intel Xeon).", "r²SCAN+rVV10 single point of a molecule in VASP, after a rough start in RPBE, 3 runs (11 atoms): 133 to 190 s each on 8 vCPUs (AMD EPYC, Intel Xeon).", "r²SCAN+rVV10 search for saddles and their ends in VASP, with the learned potential PET-MAD choosing the steps (165 atoms): 20,920 s on 32 vCPUs (Intel Xeon).", "search for the lowest product with the learned potential PET-MAD and D3(BJ) (165 atoms): 346 s on 16 vCPUs (AMD EPYC).", "rev-vdW-DF2 single point in VASP, after a rough start in RPBE, 6 runs (154 to 165 atoms): 279 to 1,021 s each on 16 vCPUs (AMD EPYC, Intel Xeon).", "RPBE single point in VASP, after a rough start in RPBE, 6 runs (154 to 165 atoms): 199 to 800 s each on 16 vCPUs (AMD EPYC, Intel Xeon).", "HSE06-D3(BJ) single point in VASP, after a rough start in RPBE, 6 runs (154 to 165 atoms): 621 to 1,317 s each on 32 vCPUs (AMD EPYC, Intel Xeon).", "rev-vdW-DF2 single point of a molecule in VASP, after a rough start in RPBE, 2 runs (11 atoms): 69 to 194 s each on 8 vCPUs (AMD EPYC).", "RPBE single point of a molecule in VASP, after a rough start in RPBE, 2 runs (11 atoms): 39 to 142 s each on 8 vCPUs (AMD EPYC).", "HSE06-D3(BJ) single point of a molecule in VASP, after a rough start in RPBE, 2 runs (11 atoms): 106 to 160 s each on 8 vCPUs (AMD EPYC).", "r²SCAN+rVV10 force constants by finite differences in VASP, 5 runs (154 to 165 atoms): 3,396 to 12,656 s each on 32 vCPUs (AMD EPYC, Intel Xeon).", "r²SCAN+rVV10 force constants by finite differences in VASP, 2 runs (11 atoms): 1,972 to 2,968 s each on 8 vCPUs (AMD EPYC, Intel Xeon)."]}